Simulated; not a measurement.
{"formula": "BaCaLaBiO6", "space_group": "P4_2/nnm", "property": "orbital make-up of the electronic states", "method": {"name": "r²SCAN, with Löwdin's projections of the states", "program": "our DFT code", "known_error": "In our tests on 61 crystals, our DFT code and VASP agreed within 0.05 eV on a centre and 1 point on a share nine times in ten, but another choice of orbitals often changes a share by 10 to 60% of itself, and typically moves a centre by 0.1 eV, or by 0.3 for an early metal's d and 0.7 for a metal's p."}, "notes": ["Our DFT code projects the states on free atoms' orbitals, made orthogonal by Löwdin's method, and our own script averages over energy, so counts and shares are approximate.", "A shell's centre is the mean energy of the middle 80% of its filled states, over all its element's atoms, and its marks are the means around their 10% and 90% points. Its count includes its share of the bonds, so a formally empty shell has one too.", "What a shell has below the lowest energy that is counted, as in the 2s bands of N, O and F, is left out, so its count can be short.", "Energies are from the valence-band top, and states are counted down to −12 eV, or −17 for Ba 5p and Bi 6s. A shell may have gaps between its marks, so its centre is a mean and needn't be a level. Weight in a distant band can pull a mark far out, and the centre too.", "The shares of the highest filled and the lowest empty state are means over any states that are degenerate with them. Those within 0.3 eV can differ, since a flatter band nearby can outweigh that state.", "The rest of the states lies in shells that aren't named, such as most elements' outer s, or in no orbital, as between the atoms. Most metals' empty p shells aren't projected on, so their neighbours' counts and shares take in part of that weight.", "The empty d shells of Ba and Ca are projected on for the shares, and not for the counts.", "The d shells of Ba, Ca and La are wide enough to take in part of the neighbours' states, so their weight in the filled states can be too high.", "The f shell of La is empty in the free atom, so its count is mixed in from other states, and its weight in the filled states depends much on the projection.", "r²SCAN puts the empty f levels of La too low, so their share of the lowest empty states can be too high.", "These states are calculated without spin–orbit coupling, which would split Ba 5p and Bi 6p.", "The remaining notes are on the crystal's structure and ground state.", "The gap in r²SCAN is typically 20 to 30% too narrow, by our tests."], "caution": "The crystal's structure or ground state is in some doubt; see the notes after the results.", "structure": {"origin_choice": 2, "cell": {"a": 8.547, "c": 8.425}, "sites": [["Ba", "4c", 0.25, 0.25, 0.25], ["Ca", "4e", 0, 0, 0.5], ["La", "2a", 0.25, 0.75, 0.25], ["La", "2b", 0.75, 0.25, 0.25], ["Bi", "4f", 0, 0, 0], ["O", "8m", 0.0527, 0.9473, 0.2379], ["O", "16n", 0.0079, 0.7392, 0.5552]], "relaxed_in": "r²SCAN", "starting_structure": "a calculated one from the Materials Project"}, "values": {"filled_shells": {"Ba 5p": {"electrons_per_atom": 5.9, "centre_eV": -10.53, "lower_mark_eV": -10.7, "upper_mark_eV": -10.0}, "La 5d": {"electrons_per_atom": 1.1, "centre_eV": -1.88, "lower_mark_eV": -3.5, "upper_mark_eV": -0.9}, "La 4f": {"electrons_per_atom": 0.2, "centre_eV": -0.85, "lower_mark_eV": -2.6, "upper_mark_eV": -0.2}, "Bi 6s": {"electrons_per_atom": 0.9, "centre_eV": -8.02, "lower_mark_eV": -8.8, "upper_mark_eV": -7.9}, "Bi 6p": {"electrons_per_atom": 1.1, "centre_eV": -3.42, "lower_mark_eV": -3.7, "upper_mark_eV": -3.0}, "O 2p": {"electrons_per_atom": 5.1, "centre_eV": -1.33, "lower_mark_eV": -3.5, "upper_mark_eV": -0.3}}, "shares_within_0.3_eV_of_the_valence_band_top_percent": {"O 2p": 94, "La 4f": 1, "Ba 5d": 1, "Ca 3d": 1, "the rest": 3}, "shares_within_0.3_eV_of_the_conduction_band_bottom_percent": {"O 2p": 44, "Bi 6s": 29, "Ca 3d": 6, "La 5d": 5, "La 4f": 3, "the rest": 12}, "shares_of_the_highest_filled_state_percent": {"O 2p": 95, "La 4f": 2, "the rest": 3}, "shares_of_the_lowest_empty_state_percent": {"O 2p": 42, "Bi 6s": 24, "La 4f": 3, "La 5d": 1, "Ca 3d": 1, "the rest": 28}}, "ground_state": {"method": "r²SCAN", "program": "our DFT code", "energy_above_hull_meV_per_atom": 17, "magnetic_order": "none"}, "notes_on_the_results": {"notes": ["The highest energy at which Ba 5p holds most of the states is −10.30 eV, and the next band begins 2.00 eV above that.", "The remaining notes are on the crystal's structure and ground state.", "The crystal's relaxation began in space group Pnnn with 40 atoms in the primitive cell, and ended within 0.03 Å of the higher symmetry of space group P4_2/nnm.", "Learned potentials relaxed some other structures of this formula and put them higher, and DFT didn't calculate them, so one may still be lower."]}, "run_times": {"this_property": ["Our DFT code, r²SCAN single point with density of states, 2 runs (40 atoms, 3×3×3 k-mesh, 7×7×7 k-mesh for the density of states): 84 to 97 s each on 16 vCPUs (AMD EPYC).", "Of these, the runs added for the analysis of the shells (methods run: r²SCAN) used 26 vCPU-minutes.", "Of these, the runs added for the analysis of the band edges (methods run: r²SCAN) used 22 vCPU-minutes.", "A calculation may also rest on runs that weren't added for it."]}}